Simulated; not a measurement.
{"formula": "CsNa2AgCl4", "space_group": "Cmcm", "property": "effective masses", "method": {"name": "r²SCAN+rVV10 without spin–orbit coupling or phonons, as the bare bands' conductivity masses, averaged over each edge's carriers at 300 K", "program": "The DFT code and BoltzTraP2 26.3.1", "known_error": "We have no test on bands as narrow as its holes', whose masses depend strongly on the functional, and whose real carriers often hop as small polarons, while in our tests the electrons' masses of 12 semiconductors were 8% off HSE06's."}, "notes": ["A carrier's mass is the harmonic mean over directions.", "The distance to the next band is the least at one k-point, among the states within 0.1 eV of the edge.", "Values are capped at 50 mₑ. A heavier mass is only rough, and the interpolation's noise can make it far too light.", "Coordinates of k are in the reciprocal axes of the conventional cell.", "The remaining notes are on the crystal's structure and ground state.", "r²SCAN+rVV10 puts Cu's and Ag's filled d levels too high, so such a compound's gap is typically 1 to 2 eV too narrow, and can close."], "values": {"electron_mass_mₑ": 0.46, "electron_masses_by_direction_mₑ": {"along a": 0.42, "along b": 0.47, "along c": 0.5}, "electron_density_of_states_mass_mₑ": 0.46, "effective_density_of_conduction_states_at_300_K_per_cm3": 7.7e+18, "conduction_bottom_at": "Γ", "distance_to_the_next_conduction_band_eV": 0.5, "hole_mass_mₑ": 3.4, "hole_masses_by_direction_mₑ": {"along a": 2.1, "along c": 2.5, "along b": "over 50"}, "hole_density_of_states_mass_mₑ": 7.8, "effective_density_of_valence_states_at_300_K_per_cm3": 5.5e+20, "valence_top_at": "zone-boundary point k = (0, 1, 0)", "distance_to_the_next_valence_band_eV": 0.0}, "structure": {"cell": {"a": 4.235, "b": 14.31, "c": 14.172}, "sites": [["Cs", "4c", 0, 0.1236, 0.25], ["Na", "8f", 0, 0.3756, 0.0486], ["Ag", "4c", 0, 0.8452, 0.25], ["Cl", "4a", 0, 0, 0], ["Cl", "4c", 0, 0.4428, 0.25], ["Cl", "8f", 0, 0.2533, 0.6024]], "relaxed_in": "r²SCAN+rVV10", "starting_structure": "a calculated one from the Alexandria database"}, "ground_state": {"method": "r²SCAN+rVV10", "program": "dft", "energy_above_hull_meV_per_atom": 51, "magnetic_order": "none"}, "notes_on_the_results": {"notes": ["The valence band comes within 0.02 eV of its top at Γ too.", "Holes, whose edge lies at the zone-boundary point k = (0, 1, 0): 2.15 mₑ along a, 2.47 along c and 170 along b, with a harmonic mean of 3.43. Their band comes within 0.02 eV of that edge at Γ, where the gap counts as direct. Their density-of-states mass, with all bands and valleys, is 7.80 mₑ. At the edge's own wavevector, the next band lies 0.03 eV lower. Among the states within 0.1 eV of the edge, that vertical distance falls to zero."]}, "run_times": {"this_property": ["r²SCAN+rVV10 single point with band energies, 6 runs (16 atoms, 24 k-points): from 8 s (bands at 40 k-points) to 41 s (bands at 320 k-points) on 16 vCPUs, summing to 1.8 min.", "BoltzTraP2, band interpolation and Boltzmann transport (16 atoms, 8 bands, 480 irreducible k-points): 15 s on 4 vCPUs (AMD EPYC).", "Together these used 30 vCPU-minutes."]}}